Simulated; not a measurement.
{"formula": "SrLaAuO3", "space_group": "Cmcm", "property": "refractive index and optical absorption", "method": {"name": "r²SCAN by independent particles, moved to HSE06's gap, without excitons, local fields, phonons or spin–orbit coupling", "program": "dft", "known_error": "In our tests on 54 crystals with direct gaps over 1.2 eV, it missed the refractive index measured below the gap by 3% on average, while Abbe numbers were about a quarter too high, and absorption near the edge was often only half the measured."}, "notes": ["If p, d or f levels of Au form a band edge, spin–orbit coupling mixes them, which can brighten a weak or forbidden transition, though not one that parity forbids, and can shrink the spread between polarisations. r²SCAN misplaces the f levels of La, so the transitions from or to them are unreliable.", "The onsets share the error of HSE06's gap. In our tests on 150 semiconductors to which it gave 1 to 4 eV, HSE06 missed the measured gap by 0.3 eV on average, and was up to about 1 eV too narrow in ionic ones.", "Coordinates of k are in the reciprocal axes of the conventional cell.", "The remaining notes are on the crystal's structure and ground state.", "In our tests on compounds of Rh, Ir, Pd, Pt or Au with oxygen or a halogen, the gap in r²SCAN was typically 30 to 50% narrower than HSE06's, which may itself be too wide.", "With spin–orbit coupling a gap in r²SCAN is usually too narrow, so it needn't be nearer the real one than the gap without."], "caution": "Some of these results are doubtful; see the notes after them.", "structure": {"cell": {"a": 3.955, "b": 13.346, "c": 8.672}, "sites": [["Sr", "4c", 0, 0.3208, 0.25], ["La", "4a", 0, 0, 0], ["Au", "4c", 0, 0.623, 0.25], ["O", "4c", 0, 0.9254, 0.25], ["O", "8f", 0, 0.3834, 0.52]], "relaxed_in": "r²SCAN", "starting_structure": "a calculated one from the Open Quantum Materials Database"}, "values": {"refractive_index_at_long_wavelengths": 2.06, "electronic_permittivity": 4.23, "refractive_index_at_589_nm": 2.12, "refractive_index_at_589_nm_by_polarisation": {"along a": 2.14, "along b": 2.04, "along c": 2.18}, "birefringence_at_long_wavelengths": 0.123, "birefringence_at_589_nm": 0.14, "abbe_number": 22, "onset_of_direct_absorption_at_1_per_μm_eV": 3.61, "onset_above_band_gap_eV": 0.25, "onset_of_direct_absorption_at_10_per_μm_eV": 4.51, "direct_absorption_at_589_nm_per_μm": 0, "efficiency_of_an_ideal_solar_cell_0.5_μm_thick_by_direct_absorption_percent": 0.8}, "ground_state": {"method": "r²SCAN", "program": "dft", "energy_above_hull_meV_per_atom": 95, "magnetic_order": "none"}, "notes_on_the_results": {"notes": ["Every transition is moved up by 0.84 eV, which makes the least direct gap 3.50 eV, as in HSE06. The band gap in HSE06 is 3.36 eV, and without phonons nothing is absorbed between the two.", "The transition across r²SCAN's least direct gap, at the zone-boundary point k = (0.5, 0.5, 0), is weak: its Kane energy 2|p|²/m is 0.02 eV, as a mean over polarisations (0.00 along a, 0.00 along b and 0.05 along c). The first transition at that point whose mean Kane energy is 1 eV or more lies 1.57 eV higher.", "Some polarisation reaches 1 per μm at 3.57 eV, and at 4.06 eV all of them do, a spread of 0.49 eV. By axis, it is first reached at 4.06 eV along a, 3.83 eV along b and 3.57 eV along c.", "Up to 11 eV, the mean ε₂, smoothed by 0.1 eV, has peaks of 5.7 at 6.3 eV, 5.0 at 8.3 eV and 3.6 at 10.7 eV.", "Spin–orbit coupling, which is left out, narrows the least direct gap by 0.12 eV, and may move the onsets by as much."]}, "run_times": {"this_property": ["HSE06 single point with band energies (12 atoms, 48 k-points, bands at 1 k-point): 48 s on 16 vCPUs (Intel Xeon).", "r²SCAN single point with independent-particle optics (12 atoms, 96 k-points, 137 bands, k·p interpolation between the k-points): 72 s on 4 vCPUs (AMD EPYC).", "r²SCAN single point with independent-particle optics (12 atoms, 96 k-points, 1 k-point for the optics, 56 empty bands): 26 s on 4 vCPUs (AMD EPYC).", "Together these used 19 vCPU-minutes."]}}